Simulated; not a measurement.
{"formula": "AgCu(NH3)4(SCN)3", "space_group": "C2/m", "property": "Bader charges", "method": {"name": "r²SCAN+rVV10, with Bader's analysis of the density", "program": "our DFT code", "known_error": "In our tests on over 100 crystals, our DFT code's and VASP's mean charges of an element differed by 0.01 e in the median, and by about 0.3 e at most, in perchlorates, where our DFT code's match a calculation with all the electrons."}, "notes": ["Sites are numbered by element in the order of the structure's list, and are given only where an element's atoms differ by 0.05 e or more.", "A Bader charge is not an oxidation state: in a salt it's usually smaller, and in an alloy it also counts how the atoms share the space.", "Our own script averages the atoms' charges, and gives any maximum of the density on a bond between two like atoms of a non-metal or metalloid to those atoms.", "The remaining notes are on the crystal's structure and ground state.", "Without a U, the gap in r²SCAN+rVV10 of a compound with moments on an open d shell can be several times too narrow.", "r²SCAN+rVV10 can choose the wrong magnetic order, or give one to a crystal that really has none."], "caution": "The crystal's structure or ground state is in some doubt; see the notes after the results.", "structure": {"cell": {"a": 11.422, "b": 20.814, "c": 5.38, "beta": 108.13}, "sites": [["Ag", "4g", 0, 0.0713, 0], ["Cu", "4g", 0, 0.3347, 0], ["C", "4i", 0.2736, 0, 0.2243], ["C", "8j", 0.237, 0.1572, 0.0304], ["N", "4i", 0.3589, 0, 0.1464], ["N", "8j", 0.0773, 0.405, 0.2577], ["N", "8j", 0.084, 0.266, 0.2582], ["N", "8j", 0.1782, 0.3282, 0.7891], ["H", "8j", 0.0098, 0.4373, 0.2574], ["H", "8j", 0.0267, 0.2279, 0.251], ["H", "8j", 0.1124, 0.2824, 0.4467], ["H", "8j", 0.1177, 0.3891, 0.4441], ["H", "8j", 0.1421, 0.4296, 0.2019], ["H", "8j", 0.16, 0.2484, 0.2207], ["S", "4i", 0.1591, 0, 0.3484], ["S", "8j", 0.124, 0.1379, 0.7693]], "relaxed_in": "r²SCAN+rVV10", "starting_structure": "a measured one from the Crystallography Open Database"}, "values": {"mean_charges_e": {"Ag": 0.44, "Cu": 1.1, "C": 0.53, "N": -1.26, "H": 0.43, "S": 0.18}, "charges_of_unlike_sites_e": {"N1": -1.39, "N2": -1.16, "N3": -1.16, "N4": -1.4}, "mean_basin_volumes_Å3": {"Ag": 22.5, "Cu": 10.4, "C": 10.4, "N": 16.7, "H": 3.3, "S": 27.7}}, "ground_state": {"method": "r²SCAN+rVV10", "program": "our DFT code", "energy_above_hull_meV_per_atom": 93, "magnetic_order": "antiferromagnetic", "kind_of_order_is_decided_in_this_method": false}, "notes_on_the_results": {"notes": ["The remaining notes are on the crystal's structure and ground state.", "Its volume ends 6% smaller than in the measured structure from which it began. The calculation leaves out thermal and zero-point expansion.", "The magnetic order is undecided, since the lowest states are too close to rank with confidence.", "The gap depends on the order: in r²SCAN+rVV10 and on the same k-points, another state, with a net moment of 1.0 μB per formula unit, has a gap that is 0.10 eV narrower."]}, "run_times": {"this_property": ["Our DFT code, r²SCAN+rVV10 single point with Bader charges (54 atoms, 63 k-points, spin-polarised): 3.0 min on 16 vCPUs (Intel Xeon)."]}}